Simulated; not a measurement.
{"material": "amorphous SiO₂/largely crystalline HfO₂ with an oxide layer of 75% Dy and 25% Nb", "family": "dipole layers between amorphous silica and largely crystalline hafnia", "design": {"dopant": "Dy", "codopant": "Nb", "share": 25}, "added_cations_1e14_per_cm2": {"Dy": 5.44, "Nb": 1.81}, "method": "Learned potentials made this structure. NEP89 quenched the two films, and PET-MAD relaxed them, and then, with every mass set to 25 u, melted the middle of the stack at 5000 K, held it at 3200 K for 4.5 ps, cooled it to 1400 K in 9 ps and then to 100 K, and relaxed it. r²SCAN in our DFT code at 500 eV (PAW, Γ point, dipole correction) then relaxed it for up to 12 steps, towards 0.12 eV/Å. Atoms tagged 0 stayed where the potentials put them, and those tagged 2 moved as one body. The undoped stacks' and crystalline oxides' values were calculated beforehand in our DFT code, with the same PAW files. A threshold shift is the vacuum step of a blank, which is the same stack with a layer of HfO₂, less this stack's. The learned potential is poor for open 4f shells, so it melted Y in place of Dy, and only the DFT relaxation tells the two apart. There Dy is trivalent, with its 4f electrons held in the core, so their levels are left out of the gap.", "check_against_measurements": "This method missed its check: for six elements, differences between mean shifts were 0.32 V off, where 0.25 was allowed and predicting no change gives 0.44. That supports a large change's direction, and not its size. The other quantities are unchecked. Measured with Dy alone, in other stacks: about −0.25 V from a 1 nm cap, of which an unknown share reached the interface (Van Elshocht et al., Journal of Vacuum Science and Technology B 27, 209, 2009). No measured shift was compared for Nb.", "limits": "There is no silicon channel, gate metal or fixed charge, and the layer was put at the interface by hand. The potentials have no explicit long-range electrostatics. PET-MAD's energies favour large dipoles more than r²SCAN's do, so it probably exaggerates differences between layers. The slab's free faces can set its gap. The melt's height is fixed by an assumed volume for each oxide, which the added thickness mostly repeats.", "note": "This is one small glass. Its step scatters from glass to glass by 0.6 to 1.2 V, depending on the layer, so only the mean of many is a prediction. A state's shares are as our DFT code divides it among the atoms, and another division would give other shares.", "caution": "Some of these results are doubtful; see the notes after them.", "zero_of_the_shifts": "The blank only adds HfO₂ to HfO₂, which should shift nothing, yet its vacuum step lies 0.26 ± 0.05 V from that of the stack with no layer, for an unknown cause. So the zero of these shifts is unsure by about that much, and those from the blank were mostly more negative than the measured ones.", "threshold_shift_of_all_cells_V": {"mean": -0.32, "standard_error": 0.066, "cells": 128, "mean_from_the_stack_with_no_layer": -0.056}, "r2SCAN": {"vacuum_step_hafnia_less_silica_eV": 0.518, "slab_gap_eV": 2.651, "highest_filled_state_shares": {"Si": 0.0, "O": 0.95, "Hf": 0.05, "Nb": 0.0, "Dy": 0.0}, "lowest_empty_state_shares": {"Si": 0.02, "O": 0.33, "Hf": 0.0, "Nb": 0.63, "Dy": 0.01}, "threshold_shift_V": -2.601, "largest_force_left_eV_per_angstrom": 0.087, "dopants": {"Dy": {"effective_coordination_number": 5.28, "oxygen_bond_angstrom": 2.281, "share_of_its_oxygens_on_Si": 0.52, "share_of_its_oxygens_on_Hf": 0.59}, "Nb": {"effective_coordination_number": 5.17, "oxygen_bond_angstrom": 1.943, "share_of_its_oxygens_on_Si": 0.6, "share_of_its_oxygens_on_Hf": 0.2}}, "Si_O_Si_bridges": 38, "oxygens_on_one_Si": 20, "O_O_bonds": 0}, "structure_from_the_learned_potentials": {"cell_angstrom": [10.5, 10.5, 29.0], "elements": "Si Si Si O O Si O Si O O O O O Si O Si O Si O O O Si O O Si O O O O O Si Si Si O Si Si O Si O O O O Si O Si O O O O O Si Si O O O Si Si O O O Si O O Si O O O O O O O O Hf O O O Hf O O O O O O O O O O O Hf Hf O O O O Hf O Hf Hf Hf Hf Hf O O O O Hf O Hf O Hf Hf O O O O Hf O O Hf O Hf Hf Hf O O Hf Hf O Hf Hf O O O O Hf O O O O O O O O O Nb Dy O Nb Dy O O O Dy O O O Dy Dy O O O O O O O Dy", "tags": "1000001001111010101000100000111111001100000110100011111111101111011010001222122122122221111112211121212112121222112111222112211122122121112212211111111111111111111111", "positions_angstrom": [[8.438, 4.9, 10.661], [4.351, 6.326, 8.696], [2.448, 8.462, 7.847], [2.838, 4.144, 6.007], [7.627, 9.33, 5.15], [5.653, 1.527, 7.597], [5.119, 0.819, 8.902], [7.677, 0.293, 5.844], [6.146, 0.677, 6.277], [9.926, 6.211, 14.535], [7.229, 6.168, 13.777], [4.027, 6.463, 10.288], [5.68, 9.184, 12.903], [7.079, 5.138, 5.95], [3.495, 3.022, 14.207], [1.261, 4.443, 6.257], [1.709, 3.699, 10.222], [0.442, 7.311, 6.198], [4.458, 9.757, 10.727], [1.574, 8.473, 6.464], [0.241, 3.421, 5.456], [9.214, 2.897, 5.772], [9.039, 5.322, 12.088], [8.537, 1.519, 5.113], [8.112, 7.9, 5.78], [5.745, 7.101, 8.538], [7.882, 7.853, 7.401], [10.353, 6.924, 7.649], [9.556, 4.113, 9.786], [9.559, 10.135, 11.85], [0.069, 7.564, 9.142], [8.788, 9.954, 10.438], [8.808, 6.349, 13.379], [0.562, 6.156, 9.957], [7.291, 6.694, 8.39], [4.309, 4.074, 6.686], [8.926, 0.858, 9.579], [10.084, 8.939, 12.882], [3.362, 9.729, 8.195], [4.557, 2.524, 6.998], [8.149, 4.062, 5.388], [8.451, 0.153, 7.262], [8.473, 1.536, 8.13], [9.442, 8.592, 9.688], [3.816, 0.112, 9.49], [7.405, 5.312, 7.541], [1.465, 8.39, 9.156], [3.285, 7.091, 7.762], [7.002, 2.208, 8.2], [9.685, 7.836, 5.345], [5.854, 10.115, 11.578], [7.05, 2.184, 15.091], [7.898, 6.279, 9.872], [7.122, 3.948, 10.865], [8.393, 1.699, 15.815], [2.218, 1.994, 13.886], [2.718, 7.316, 16.336], [1.026, 2.348, 14.929], [2.65, 0.436, 14.189], [4.376, 4.826, 8.12], [2.623, 2.519, 10.92], [0.922, 8.282, 12.279], [4.161, 2.983, 11.144], [0.589, 4.532, 9.425], [0.984, 4.418, 7.877], [2.69, 1.18, 9.954], [5.963, 1.193, 11.875], [9.368, 2.627, 7.37], [1.892, 2.122, 12.297], [7.318, 6.586, 5.215], [1.026, 5.926, 5.619], [5.529, 4.662, 5.76], [9.85, 7.897, 16.085], [3.801, 6.396, 22.064], [6.288, 1.149, 23.823], [3.801, 9.895, 22.066], [6.04, 2.877, 19.73], [6.33, 6.396, 21.867], [1.083, 6.392, 21.888], [3.317, 9.413, 19.007], [6.287, 4.647, 23.821], [3.488, 1.142, 23.884], [7.346, 1.583, 18.902], [8.728, 8.143, 23.887], [1.042, 4.642, 23.844], [6.288, 8.152, 23.817], [9.057, 2.889, 22.072], [5.038, 1.064, 20.17], [10.375, 9.922, 19.243], [4.645, 8.184, 18.232], [5.705, 8.098, 20.013], [9.978, 4.513, 20.307], [5.749, 9.795, 17.864], [6.33, 9.903, 21.863], [2.34, 6.393, 23.467], [8.846, 7.84, 12.715], [10.455, 6.295, 19.374], [8.361, 2.935, 17.527], [10.175, 1.14, 22.367], [0.711, 2.951, 19.701], [7.581, 9.894, 23.451], [3.08, 6.676, 17.822], [1.084, 9.894, 21.886], [7.336, 4.203, 18.923], [6.516, 3.267, 16.242], [2.339, 2.891, 23.467], [0.19, 8.14, 20.123], [10.172, 4.64, 22.369], [8.447, 9.639, 19.45], [7.58, 6.393, 23.454], [2.339, 9.893, 23.468], [9.057, 9.891, 22.07], [1.606, 4.952, 19.283], [10.25, 1.228, 20.246], [6.332, 2.892, 21.864], [3.359, 0.862, 18.628], [0.148, 6.422, 17.342], [8.759, 4.521, 16.383], [7.58, 2.89, 23.453], [3.488, 8.143, 23.883], [4.919, 4.645, 22.348], [4.421, 2.875, 16.14], [6.727, 6.152, 19.697], [1.085, 2.887, 21.885], [3.803, 2.894, 22.068], [3.361, 4.588, 18.609], [6.642, 10.142, 19.611], [1.653, 8.498, 16.13], [4.918, 8.147, 22.345], [4.92, 1.145, 22.347], [4.793, 4.891, 15.459], [1.044, 8.144, 23.844], [8.726, 4.64, 23.885], [4.753, 2.895, 18.168], [10.173, 8.143, 22.369], [4.99, 4.703, 20.161], [2.668, 2.654, 19.476], [7.026, 2.907, 13.611], [1.044, 1.144, 23.844], [8.73, 1.139, 23.886], [5.718, 1.243, 15.072], [9.058, 6.392, 22.075], [3.487, 4.644, 23.882], [8.502, 6.639, 19.23], [5.888, 3.145, 12.056], [2.22, 6.79, 11.614], [4.178, 8.111, 16.084], [3.583, 5.246, 13.987], [0.462, 4.514, 16.078], [1.382, 0.614, 18.255], [3.908, 6.978, 13.189], [3.54, 0.966, 16.615], [4.481, 10.001, 14.935], [7.985, 7.58, 16.162], [2.735, 3.861, 16.871], [10.334, 3.022, 17.839], [5.82, 6.966, 12.252], [6.927, 5.723, 16.089], [10.171, 9.339, 14.455], [7.183, 9.618, 10.711], [5.768, 6.368, 17.972], [10.038, 9.541, 17.276], [2.34, 6.084, 15.321], [5.169, 4.788, 12.706], [2.15, 4.993, 12.837], [1.023, 0.222, 16.05]]}, "structure_after_r2SCAN": {"cell_angstrom": [10.5, 10.5, 29.0], "elements": "Si Si Si O O Si O Si O O O O O Si O Si O Si O O O Si O O Si O O O O O Si Si Si O Si Si O Si O O O O Si O Si O O O O O Si Si O O O Si Si O O O Si O O Si O O O O O O O O Hf O O O Hf O O O O O O O O O O O Hf Hf O O O O Hf O Hf Hf Hf Hf Hf O O O O Hf O Hf O Hf Hf O O O O Hf O O Hf O Hf Hf Hf O O Hf Hf O Hf Hf O O O O Hf O O O O O O O O O Nb Dy O Nb Dy O O O Dy O O O Dy Dy O O O O O O O Dy", "tags": "1000001001111010101000100000111111001100000110100011111111101111011010001222122122122221111112211121212112121222112111222112211122122121112212211111111111111111111111", "positions_angstrom": [[8.396, 4.859, 10.582], [4.351, 6.326, 8.696], [2.448, 8.462, 7.847], [2.838, 4.144, 6.007], [7.627, 9.33, 5.15], [5.653, 1.527, 7.597], [5.117, 0.809, 8.888], [7.677, 0.293, 5.844], [6.146, 0.677, 6.277], [9.901, 6.18, 14.364], [7.176, 6.117, 13.614], [4.042, 6.465, 10.277], [5.653, 9.131, 12.795], [7.079, 5.138, 5.95], [3.409, 2.955, 13.976], [1.261, 4.443, 6.257], [1.68, 3.718, 10.159], [0.442, 7.311, 6.198], [4.381, 9.768, 10.696], [1.574, 8.473, 6.464], [0.241, 3.421, 5.456], [9.214, 2.897, 5.772], [9.013, 5.229, 12.005], [8.537, 1.519, 5.113], [8.112, 7.9, 5.78], [5.745, 7.101, 8.538], [7.882, 7.853, 7.401], [10.353, 6.924, 7.649], [9.516, 4.097, 9.691], [9.457, 10.138, 11.803], [0.054, 7.573, 9.143], [8.728, 9.952, 10.384], [8.758, 6.303, 13.244], [0.511, 6.155, 9.942], [7.291, 6.694, 8.39], [4.309, 4.074, 6.686], [8.911, 0.875, 9.568], [10.007, 8.91, 12.762], [3.362, 9.729, 8.195], [4.557, 2.524, 6.998], [8.149, 4.062, 5.388], [8.451, 0.153, 7.262], [8.473, 1.536, 8.13], [9.42, 8.616, 9.626], [3.787, 0.137, 9.46], [7.405, 5.312, 7.541], [1.466, 8.37, 9.152], [3.285, 7.091, 7.762], [7.002, 2.208, 8.2], [9.685, 7.836, 5.345], [5.814, 10.089, 11.497], [6.973, 2.099, 14.874], [7.904, 6.288, 9.853], [7.062, 3.931, 10.692], [8.317, 1.597, 15.574], [2.126, 1.918, 13.696], [2.629, 7.26, 16.114], [0.937, 2.281, 14.724], [2.563, 0.366, 13.974], [4.376, 4.826, 8.12], [2.563, 2.506, 10.802], [0.852, 8.31, 12.131], [4.108, 2.934, 11.007], [0.548, 4.548, 9.407], [0.984, 4.418, 7.877], [2.623, 1.199, 9.798], [5.94, 1.168, 11.752], [9.368, 2.627, 7.37], [1.778, 2.056, 12.119], [7.318, 6.586, 5.215], [1.026, 5.926, 5.619], [5.529, 4.662, 5.76], [9.778, 7.842, 15.923], [3.651, 6.329, 21.759], [6.138, 1.083, 23.518], [3.651, 9.828, 21.761], [5.942, 2.818, 19.448], [6.181, 6.329, 21.562], [0.934, 6.325, 21.583], [3.186, 9.332, 18.762], [6.138, 4.58, 23.516], [3.339, 1.075, 23.579], [7.238, 1.52, 18.627], [8.578, 8.077, 23.582], [0.893, 4.576, 23.539], [6.138, 8.085, 23.512], [8.908, 2.822, 21.767], [4.917, 1.008, 19.87], [10.27, 9.868, 19.027], [4.527, 8.115, 17.994], [5.611, 8.043, 19.729], [9.847, 4.414, 19.996], [5.585, 9.755, 17.579], [6.18, 9.836, 21.558], [2.19, 6.326, 23.162], [8.801, 7.783, 12.553], [10.358, 6.21, 19.14], [8.288, 2.851, 17.282], [10.026, 1.074, 22.062], [0.619, 2.87, 19.421], [7.431, 9.827, 23.146], [2.98, 6.606, 17.591], [0.935, 9.827, 21.581], [7.214, 4.144, 18.608], [6.441, 3.175, 16.018], [2.19, 2.824, 23.162], [0.022, 8.066, 19.858], [10.023, 4.574, 22.064], [8.326, 9.582, 19.15], [7.431, 6.327, 23.149], [2.19, 9.826, 23.163], [8.908, 9.825, 21.765], [1.497, 4.861, 19.009], [10.08, 1.189, 19.95], [6.183, 2.825, 21.559], [3.271, 0.778, 18.382], [0.09, 6.348, 17.119], [8.683, 4.436, 16.122], [7.431, 2.823, 23.148], [3.338, 8.076, 23.578], [4.769, 4.578, 22.043], [4.348, 2.791, 15.907], [6.632, 6.093, 19.422], [0.935, 2.82, 21.58], [3.654, 2.827, 21.763], [3.255, 4.507, 18.348], [6.528, 10.078, 19.326], [1.596, 8.466, 15.912], [4.768, 8.08, 22.04], [4.771, 1.078, 22.042], [4.719, 4.816, 15.276], [0.894, 8.078, 23.539], [8.577, 4.573, 23.58], [4.653, 2.828, 17.894], [10.024, 8.076, 22.064], [4.874, 4.639, 19.856], [2.581, 2.586, 19.206], [6.978, 2.894, 13.424], [0.895, 1.078, 23.539], [8.581, 1.073, 23.581], [5.621, 1.195, 14.803], [8.908, 6.326, 21.77], [3.337, 4.578, 23.577], [8.402, 6.553, 18.929], [5.841, 3.122, 11.902], [2.195, 6.826, 11.55], [4.101, 8.008, 15.846], [3.502, 5.16, 13.829], [0.378, 4.435, 15.851], [1.289, 0.562, 18.045], [3.862, 6.921, 13.074], [3.429, 0.897, 16.367], [4.369, 9.937, 14.787], [7.923, 7.498, 15.943], [2.649, 3.796, 16.592], [10.262, 2.93, 17.541], [5.769, 6.938, 12.133], [6.857, 5.643, 15.909], [10.092, 9.294, 14.325], [7.121, 9.593, 10.588], [5.679, 6.331, 17.707], [9.963, 9.492, 17.07], [2.252, 6.033, 15.096], [5.111, 4.746, 12.552], [2.076, 4.974, 12.646], [0.927, 0.183, 15.855]]}, "notes_on_the_results": {"known_limit": "Where our DFT code holds a lanthanide's 4f shell in the core, it uses pslibrary's PAW files with an added f projector. That projector was set by agreement with VASP, so a repeat in VASP isn't wholly independent. "}, "run_times": ["melt and quench of 2 cells with the learned potential PET-MAD, 64 runs (166 atoms): 2,020 to 5,031 s each on 4 vCPUs (AMD EPYC, Intel Xeon).", "r²SCAN relaxation in our DFT code, 128 runs (166 atoms): 117 to 952 s each on 16 vCPUs (AMD EPYC, Intel Xeon).", "HSE06 single point in our DFT code, 4 runs (166 atoms): 514 to 1,185 s each on 16 vCPUs (AMD EPYC, Intel Xeon)."]}